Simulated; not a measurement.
{"formula": "C22H24N4O4Zn", "space_group": "P-1", "property": "Bader charges", "method": {"name": "r²SCAN+rVV10, with Bader's analysis of the density", "program": "our DFT code", "known_error": "In our tests on over 100 crystals, our DFT code's and VASP's mean charges of an element differed by 0.01 e in the median, and by about 0.3 e at most, in perchlorates, where our DFT code's match a calculation with all the electrons."}, "notes": ["Sites are numbered by element in the order of the structure's list, and are given only where an element's atoms differ by 0.05 e or more.", "A Bader charge is not an oxidation state: in a salt it's usually smaller, and in an alloy it also counts how the atoms share the space.", "Our own script averages the atoms' charges, and gives any maximum of the density on a bond between two like atoms of a non-metal or metalloid to those atoms.", "The remaining notes are on the crystal's structure and ground state.", "The gap in r²SCAN+rVV10 is typically 20 to 30% too narrow, by our tests."], "structure": {"cell": {"a": 6.877, "b": 8.17, "c": 9.803, "alpha": 82.42, "beta": 73.13, "gamma": 75.07}, "sites": [["N", "2i", 0.0771, 0.0431, 0.4933], ["N", "2i", 0.2708, 0.8917, 0.8213], ["H", "2i", 0.0796, 0.6785, 0.4084], ["H", "2i", 0.0772, 0.4793, 0.3533], ["H", "2i", 0.0952, 0.7566, 0.7658], ["H", "2i", 0.162, 0.4688, 0.7777], ["H", "2i", 0.1966, 0.956, 0.2887], ["H", "2i", 0.2992, 0.5689, 0.2829], ["H", "2i", 0.3273, 0.3784, 0.0942], ["H", "2i", 0.3037, 0.2391, 0.5286], ["H", "2i", 0.35, 0.5, 0.9281], ["H", "2i", 0.3652, 0.6577, 0.5417], ["H", "2i", 0.471, 0.0169, 0.862], ["H", "2i", 0.5148, 0.2943, 0.9408], ["Zn", "1a", 0, 0, 0], ["C", "2i", 0.0409, 0.696, 0.2], ["C", "2i", 0.1145, 0.3577, 0.8369], ["C", "2i", 0.1287, 0.5972, 0.3184], ["C", "2i", 0.2018, 0.2901, 0.9511], ["C", "2i", 0.2113, 0.0284, 0.37], ["C", "2i", 0.2445, 0.7916, 0.734], ["C", "2i", 0.3566, 0.3727, 0.9793], ["C", "2i", 0.3956, 0.7379, 0.6093], ["C", "2i", 0.3915, 0.1019, 0.3382], ["C", "2i", 0.4216, 0.2061, 0.4293], ["C", "2i", 0.4506, 0.9405, 0.787], ["O", "2i", 0.1168, 0.8218, 0.1417], ["O", "2i", 0.164, 0.1614, 0.0329]], "relaxed_in": "r²SCAN+rVV10", "starting_structure": "a measured one from the Crystallography Open Database"}, "values": {"mean_charges_e": {"N": -1.08, "H": 0.06, "Zn": 1.4, "C": 0.29, "O": -1.24}, "charges_of_unlike_sites_e": {"N1": -0.83, "N2": -1.32, "H1": 0.06, "H2": 0.01, "H3": 0.1, "H4": 0.01, "H5": 0.15, "H6": 0.03, "H7": 0.03, "H8": 0.09, "H9": 0.02, "H10": 0.06, "H11": 0.1, "H12": 0.07, "C1": 0.85, "C2": -0.08, "C3": -0.06, "C4": 0.83, "C5": 0.66, "C6": 0.55, "C7": -0.06, "C8": -0.02, "C9": 0.0, "C10": -0.03, "C11": 0.56}, "mean_basin_volumes_Å3": {"N": 14.0, "H": 6.6, "Zn": 8.9, "C": 9.8, "O": 15.1}}, "ground_state": {"method": "r²SCAN+rVV10", "program": "our DFT code", "energy_above_hull_meV_per_atom": 207, "magnetic_order": "none"}, "notes_on_the_results": {"notes": ["The remaining notes are on the crystal's structure and ground state.", "Its volume ends 7% smaller than in the measured structure from which it began. The calculation leaves out thermal and zero-point expansion."]}, "run_times": {"this_property": ["Our DFT code, r²SCAN+rVV10 single point with Bader charges (55 atoms, 96 k-points): 38 s on 16 vCPUs (AMD EPYC)."]}}